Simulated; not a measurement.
{"formula": "TiTa3N4", "space_group": "Pm-3m", "property": "lattice thermal conductivity", "of": {"temperature_K": 300}, "method": {"name": "harmonic phonons by finite displacements in r²SCAN", "program": "Our DFT code for the forces and phonopy 4.13 for the interpolation, with our own scripts for the force constants and sums", "known_error": "In our tests of r²SCAN, 11 of 136 crystals with a measured structure had an imaginary mode, and in 7 crystals whose lowest mode was at 20i to 73i cm⁻¹, VASP's lay within 9 cm⁻¹ of it."}, "notes": ["The electrons are smeared by 0.15 eV, which weakens any anomaly that comes from the Fermi surface.", "In a metal an imaginary mode can depend on the functional: in our test on a compound without moments, one of about 70i cm⁻¹ in r²SCAN was a real 75 in PBEsol.", "The k-points can move a metal's low modes far: in our tests a denser mesh raised one by half in one metal, and made a large imaginary one real in another.", "The values leave out spin–orbit coupling."], "caution": "Some of these results are doubtful; see the notes after them.", "values": {"conductivity_W_per_m_K": null}, "structure": {"cell": {"a": 4.361}, "sites": [["Ti", "1a", 0, 0, 0], ["Ta", "3c", 0, 0.5, 0.5], ["N", "1b", 0.5, 0.5, 0.5], ["N", "3d", 0.5, 0, 0]], "relaxed_in": "r²SCAN", "starting_structure": "an ordered model of a disordered alloy, made by putting other elements into a structure from the Materials Project or the Crystallography Open Database and relaxing it with the learned potential PET-OMat"}, "ground_state": {"method": "r²SCAN", "program": "our DFT code", "energy_above_hull_meV_per_atom": 265, "magnetic_order": "none"}, "notes_on_the_results": {"notes": ["No conductivity was calculated, since the Boltzmann equation needs every phonon to be real.", "The imaginary modes weren't calculated again with more k-points, although too few can make one where the bands are steep.", "There are imaginary modes at 3 of the 5 wavevectors that were calculated. The lowest calculated mode is 203i cm⁻¹ at Γ. It has 70% of its kinetic energy on Ta, 18% on N and 12% on Ti. N moves furthest. So the crystal, as calculated, would distort at 0 K, unless zero-point motion prevents it. Heat can make such a structure stable, which harmonic phonons can't show."]}, "run_times": {"this_property": ["Our DFT code, r²SCAN single point (8 atoms, 1,024 k-points): 10 s on 4 vCPUs (AMD EPYC).", "Our DFT code, r²SCAN single point, 13 runs: from 14 s (8 atoms, 1,024 k-points) to 87 s (32 atoms, 256 k-points) on 16 vCPUs (AMD EPYC), summing to 8.2 min.", "phonopy, phonon spectrum and thermal properties from given force constants (8 atoms): 2 s on 4 vCPUs (AMD EPYC).", "phonopy, phonon density of states from given force constants (8 atoms): 2 s on 4 vCPUs (AMD EPYC).", "Together these used 2.2 vCPU-hours."]}}